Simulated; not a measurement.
{"formula": "Bi4Ta3O14", "space_group": "C2/c", "property": "Bader charges", "method": {"name": "r²SCAN, with Bader's analysis of the density", "program": "our DFT code", "known_error": "In our tests on over 100 crystals, our DFT code's and VASP's mean charges of an element differed by 0.01 e in the median, and by about 0.3 e at most, in perchlorates, where our DFT code's match a calculation with all the electrons."}, "notes": ["Sites are numbered by element in the order of the structure's list, and are given only where an element's atoms differ by 0.05 e or more.", "A Bader charge is not an oxidation state: in a salt it's usually smaller, and in an alloy it also counts how the atoms share the space.", "Our own script averages the atoms' charges, and gives any maximum of the density on a bond between two like atoms of a non-metal or metalloid to those atoms.", "Electrons between the atoms, as in an electride, count as an atom's unless the density has a maximum there.", "The values leave out spin–orbit coupling.", "The remaining notes are on the crystal's structure and ground state.", "Without a U, r²SCAN can turn an insulating oxide or halide with moments into a metal.", "r²SCAN can give a metal moments that are too large, or that the real one lacks, and can choose the wrong order."], "caution": "The crystal's structure or ground state is in some doubt; see the notes after the results.", "structure": {"cell": {"a": 13.142, "b": 7.599, "c": 12.045, "beta": 101.78}, "sites": [["Bi", "8f", 0.1129, 0.1394, 0.4708], ["Bi", "8f", 0.1194, 0.395, 0.0091], ["Ta", "4e", 0, 0.8493, 0.25], ["Ta", "8f", 0.2469, 0.1142, 0.2414], ["O", "8f", 0.0036, 0.1298, 0.9152], ["O", "8f", 0.0224, 0.3913, 0.4223], ["O", "8f", 0.1103, 0.045, 0.2732], ["O", "8f", 0.1112, 0.3205, 0.78], ["O", "8f", 0.2047, 0.3476, 0.5867], ["O", "8f", 0.2057, 0.3612, 0.216], ["O", "8f", 0.2091, 0.0602, 0.0837]], "relaxed_in": "r²SCAN", "starting_structure": "a calculated one from the Materials Project"}, "values": {"mean_charges_e": {"Bi": 2.07, "Ta": 3.03, "O": -1.24}, "charges_of_unlike_sites_e": {"Bi1": 2.13, "Bi2": 2.0, "O1": -1.26, "O2": -1.16, "O3": -1.25, "O4": -1.24, "O5": -1.27, "O6": -1.27, "O7": -1.23}, "mean_basin_volumes_Å3": {"Bi": 17.3, "Ta": 9.1, "O": 14.1}}, "ground_state": {"method": "r²SCAN", "program": "our DFT code", "energy_above_hull_meV_per_atom": 69, "magnetic_order": "ferromagnetic", "kind_of_order_is_decided_in_this_method": false}, "notes_on_the_results": {"notes": ["The remaining notes are on the crystal's structure and ground state.", "The magnetic order is undecided, since the lowest states are too close to rank with confidence.", "The ground state's Fermi level lies about 0.3 eV below a gap of about 3.3 eV, with 2 holes between them for every 42 atoms. A functional without exact exchange, or a high symmetry, can spread out a carrier that the real crystal traps."]}, "run_times": {"this_property": ["Our DFT code, r²SCAN single point with Bader charges (42 atoms, 192 k-points, spin-polarised): 3.7 min on 16 vCPUs (AMD EPYC)."]}}